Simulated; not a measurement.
{"formula": "EuMgGa3", "space_group": "I-4m2", "property": "relaxed structure and formation energy", "method": {"name": "r²SCAN", "program": "dft", "known_error": "On alloys and other crystals with few anions or none in our tests, it missed measured formation enthalpies by 0.05 eV per atom and volumes by 1.5% on average. Its competing phases and elements may have used any of our builds. Put on one zero, their energies agreed within 0.13 meV per atom in nine of ten, but about one magnetic run in fifty ended in another state."}, "notes": ["A learned potential took the relaxation's first steps, and DFT finished it. No distortion of lower symmetry was looked for, except any that an order of spins or orbitals brings, so the crystal may be unstable against one.", "The hull is built from a list of measured and predicted phases of these elements, in the same method. Most of those were relaxed by a learned potential and then loosely by DFT, which in a few left the potential's cell as it was.", "The states at the Fermi level are averaged over about 0.1 eV.", "A label such as Ga1 counts that element's sites, in the structure's order.", "Our list of phases has no other structure of this formula, so none was compared.", "The relaxed crystal is itself among the listed phases, one from the Materials Project.", "r²SCAN puts Eu's filled 4f levels too high, which narrows the gap of a compound of divalent Eu or closes it, and its volume can be 5% too small.", "r²SCAN can choose the wrong magnetic order in a metal."], "caution": "Some of these results are doubtful; see the notes after them.", "values": {"formation_energy_eV_per_atom": -0.497, "energy_above_hull_meV_per_atom": 0, "cohesive_energy_eV_per_atom": 2.98, "band_gap_eV": 0.0, "states_at_fermi_level_per_eV_per_atom": 0.32, "unenhanced_sommerfeld_coefficient_mJ_per_K2_per_mol_of_atoms": 0.76, "density_g_per_cm3": 6.09, "volume_Å3_per_atom": 21.01, "magnetic_order": "ferromagnetic", "kind_of_order_is_decided_in_this_method": false, "net_moment_μB_per_formula_unit": 6.99, "dimensions_of_bonding": 3, "is_polar": false, "nearest_neighbours_Å": {"Ga–Ga": 2.48, "Mg–Ga": 2.68, "Eu–Ga": 3.29}, "neighbours": {"Eu": "12 Ga (8 at 3.29 and 4 at 3.56 Å) and 4 Mg at 3.56 Å", "Mg": "8 Ga (4 at 2.68 and 4 at 3.05 Å) and 4 Eu at 3.56 Å [distorted cuboctahedron]", "Ga1": "4 Ga at 2.68 Å, 4 Mg at 3.05 Å and 4 Eu at 3.56 Å [distorted cuboctahedron]", "Ga2": "3 Ga (1 at 2.48 and 2 at 2.68 Å), 2 Mg at 2.68 Å and 4 Eu at 3.29 Å"}, "lowest_mixture_of_other_formulas": [{"formula": "Eu3Ga8", "space_group": "Immm", "share_of_atoms": 0.66, "formation_energy_eV_per_atom": -0.585, "structure_is_from": "the Materials Project"}, {"formula": "Mg2Ga", "space_group": "P-62c", "share_of_atoms": 0.24, "formation_energy_eV_per_atom": -0.154, "structure_is_from": "the Materials Project"}, {"formula": "EuMg2Ga2", "space_group": "I4/mmm", "share_of_atoms": 0.1, "formation_energy_eV_per_atom": -0.42, "structure_is_from": "the Materials Project"}], "energy_above_that_mixture_meV_per_atom": -32}, "structure": {"cell": {"a": 4.306, "c": 11.328}, "sites": [["Eu", "2a", 0, 0, 0], ["Mg", "2c", 0, 0.5, 0.25], ["Ga", "2d", 0, 0.5, 0.75], ["Ga", "4e", 0, 0, 0.3905]], "relaxed_in": "r²SCAN", "before_relaxation": {"source": "a calculated one from the Materials Project", "space_group": "I-4m2", "cell": {"a": 4.312, "c": 11.353}, "sites": [["Eu", "2a", 0, 0, 0], ["Mg", "2c", 0, 0.5, 0.25], ["Ga", "2d", 0, 0.5, 0.75], ["Ga", "4e", 0, 0, 0.3906]]}}, "notes_on_the_results": {"notes": ["The formation energy is relative to distorted bcc Eu (antiferromagnetic in r²SCAN), hcp Mg and α-Ga.", "The magnetic order is undecided, since the lowest states are too close to rank with confidence."]}, "run_times": {"relaxation_and_ground_state": ["The learned potential PET-OMat, first guess at the structure, which DFT may not use (5 atoms): 8 s on 4 vCPUs (AMD EPYC).", "r²SCAN single point, 6 runs (spin-polarised): from 6 s (5 atoms, 100 k-points) to 31 s (5 atoms, 1,024 k-points) on 4 vCPUs, summing to 1.8 min.", "r²SCAN single point, 3 runs (10 atoms, spin-polarised): from 10 s (256 k-points, light settings) to 43 s (512 k-points) on 16 vCPUs (Intel Xeon), summing to 66 s.", "r²SCAN relaxation (5 atoms, 400 k-points, spin-polarised, 5 steps): 28 s on 4 vCPUs (Intel Xeon).", "r²SCAN relaxation (10 atoms, 512 k-points, spin-polarised, 3 steps): 39 s on 16 vCPUs (Intel Xeon).", "r²SCAN single point with band energies (5 atoms, 1,024 k-points, bands at 184 k-points, spin-polarised): 19 s on 16 vCPUs (Intel Xeon).", "Together these used 43 vCPU-minutes."]}}